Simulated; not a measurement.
{"formula": "La6SiS3Cl2", "space_group": "C2/m", "property": "band gap", "method": {"name": "HSE06, without phonons or spin–orbit coupling", "program": "dft", "known_error": "In our tests HSE06 closed several narrow gaps, of up to 0.3 eV, and an optical one of 0.75 eV. A zero can also be false where the real crystal has a lower symmetry."}, "notes": ["The calculation keeps the crystal's symmetry, so it could miss a gap that needs orbitals or charges to order, or atoms to pair."], "structure": {"cell": {"a": 7.267, "b": 12.548, "c": 7.292, "beta": 109.32}, "sites": [["La", "4i", 0.2372, 0, 0.7354], ["La", "8j", 0.2492, 0.338, 0.7345], ["Si", "2a", 0, 0, 0], ["S", "2d", 0, 0.5, 0.5], ["S", "4h", 0, 0.1671, 0.5], ["Cl", "4g", 0, 0.3327, 0]], "relaxed_in": "r²SCAN+rVV10", "starting_structure": "a calculated one from the Alexandria database"}, "values": {"band_gap_eV": 0.0}, "ground_state": {"method": "r²SCAN+rVV10", "program": "dft", "energy_above_hull_meV_per_atom": 0, "band_gap_eV": 0.0, "magnetic_order": "none"}, "run_times": {"this_property": ["HSE06 single point with band energies (12 atoms, 60 k-points, bands at 9 k-points): 42 s on 16 vCPUs (Intel Xeon)."]}}